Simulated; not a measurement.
{"formula": "AmO2(H2AsO4)2·H2O", "space_group": "C2/c", "property": "magnetic ground state among collinear orders", "method": {"name": "r²SCAN+rVV10", "program": "dft", "known_error": "On compounds of Ce, Yb and the actinides in our tests, it told rightly whether a magnet has a net moment or is an antiferromagnet in 29 of 41, and gave moments to 30 of 43 that have no magnetic order."}, "notes": ["The moments are spins alone, and a site's is that within a sphere whose radius is about 0.4 of its atom's shortest bond.", "A label such as O2 counts that element's sites, in the structure's order.", "The values with spin–orbit coupling rest on a further run, with no atom moved and the spins started along c. All the others leave it out.", "Nearly all the compounds of Am from which the hull is built are copies of like elements' compounds, so a missing competing phase is likelier than usual.", "A partly filled 5f shell has several states in r²SCAN, and a calculation can end in one that is up to 0.1 eV per atom above the lowest, with another gap and another ranking of the magnetic orders. In our tests against measurement, r²SCAN bound trivalent americium too weakly, by about 0.8 eV for each Am atom, and tetravalent by 0.4. So it can make americium divalent where it really isn't.", "The moments on americium are the spins alone, without the orbital moment, which opposes the spin and is usually as large or larger. The real moments on americium, and their order, may be quite different, or they may vanish.", "This is the lowest state found from ten collinear starts.", "r²SCAN puts the filled 5f levels of americium too high and the empty ones too low, so the real gap may be much wider than r²SCAN's, as it was by 1.5 to 2 eV in our tests of three dioxides."], "caution": "Some of these results are doubtful; see the notes after them.", "structure": {"cell": {"a": 13.089, "b": 8.728, "c": 8.847, "beta": 125.47}, "sites": [["Am", "4e", 0, 0.1534, 0.25], ["H", "8f", 0.0611, 0.1884, 0.7537], ["H", "8f", 0.099, 0.3987, 0.081], ["H", "8f", 0.2432, 0.1107, 0.2204], ["As", "8f", 0.1873, 0.5056, 0.4415], ["O", "4e", 0, 0.8766, 0.25], ["O", "8f", 0.0559, 0.1549, 0.481], ["O", "8f", 0.0715, 0.4159, 0.9508], ["O", "8f", 0.1299, 0.3605, 0.2895], ["O", "8f", 0.1958, 0.0442, 0.3417], ["O", "8f", 0.2259, 0.3488, 0.8525]], "relaxed_in": "r²SCAN+rVV10", "starting_structure": "a guess, made by putting other elements into another crystal's structure, with its cell estimated from like compounds, by learned potentials and a fit to DFT's volumes"}, "values": {"magnetic_order": "ferromagnetic", "kind_of_order_is_decided_in_this_method": false, "net_moment_μB_per_formula_unit": 3.0, "magnetisation_T": 0.17, "site_moments_μB": {"Am": 2.55, "O2": -0.17}, "with_spin_orbit": {"sizes_of_spin_moments_μB": {"Am": 2.42, "O": {"from": 0.0, "to": 0.15}}, "net_spin_moment_μB_per_formula_unit": 2.88}, "without_it_on_the_same_k_points": {"sizes_of_spin_moments_μB": {"Am": 2.55, "O": {"from": 0.0, "to": 0.17}}, "net_spin_moment_μB_per_formula_unit": 3.0}}, "ground_state": {"method": "r²SCAN+rVV10", "program": "dft", "energy_above_hull_meV_per_atom": 15}, "notes_on_the_results": {"notes": ["The lowest orders that were compared lie within 1 meV per magnetic atom of each other, so in this method the crystal would order only below about 10 K, if at all, unless other pairs of spins couple more strongly.", "The magnetic order is undecided, since the lowest states are too close to rank with confidence. One of them has opposed spins and no net moment, and the values are for another."]}}